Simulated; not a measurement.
{"series": "The ions of TaOₙI, in the gas", "what_changes": "the number of O ligands, n", "about": "These values are gathered from the members' own records, and the series may have further members that aren't given here. A pair of members is compared in the methods that have both. The methods disagree on it if two put it in opposite orders, each by more than any stated margin, and it's otherwise too close to tell if one is within that margin. Signs are counted likewise. A percentage is null where the mean size is within the margin. Agreement between methods doesn't show that they're right.", "quantities": [{"quantity": "the vertical ionisation energy, in eV", "methods_and_checks": ["Single points in PySCF, in a triple-zeta basis with diffuse functions (quadruple zeta for CCSD(T)), on ωB97X-D3(BJ) structures, with a shared spin–orbit shift and, unless the value is vertical, zero-point energy. A member may never have been made. The check that follows covers only the members that are marked as within it. On 24 measured vertical ionisation energies of transition metals' compounds (d⁰ and d¹⁰ halides and oxides, metallocenes and two carbonyls), ωB97M-V is off by a mean of 0.22 eV (2.3%), which passes the limit of 5% that was set beforehand, as do its trends."], "members": [{"member": "TaI", "note": "The methods disagree on the spin of TaI: the triplet is lower in ωB97M-V, by up to 0.12 eV. The relaxed TaI is taken as the quintet in every method.", "ωB97M-V": 7.01, "PBE0-D3(BJ)": 7.04, "r²SCAN-D4": 7.0, "B2GP-PLYP-D3(BJ)": 6.87, "CCSD(T)": 6.91}, {"member": "TaOI", "note": "The singlet of TaOI lies too close to its triplet to be sure of its spin.", "ωB97M-V": 7.9, "PBE0-D3(BJ)": 7.88, "r²SCAN-D4": 7.84, "B2GP-PLYP-D3(BJ)": 7.7, "CCSD(T)": 7.72}, {"member": "TaO2I", "ωB97M-V": 10.2, "PBE0-D3(BJ)": 10.03, "r²SCAN-D4": 9.81, "B2GP-PLYP-D3(BJ)": 10.07, "CCSD(T)": 10.12}], "agreement": {"margin": 0.05, "all methods": {"on_each_member's_sign": {"agree": 3, "disagree": 0}, "on_each_pair's_order": {"agree": 3, "disagree": 0}}, "PBE0-D3(BJ) against ωB97M-V": {"on_each_member's_sign": {"agree": 3, "disagree": 0}, "on_each_pair's_order": {"agree": 3, "disagree": 0}, "mean_difference": -0.0533, "mean_absolute_difference_as_percent_of_the_mean_size": 0.9, "mean_absolute_difference_in_changes_between_members_as_percent_of_their_mean_size": 6.3}, "r²SCAN-D4 against ωB97M-V": {"on_each_member's_sign": {"agree": 3, "disagree": 0}, "on_each_pair's_order": {"agree": 3, "disagree": 0}, "mean_difference": -0.153, "mean_absolute_difference_as_percent_of_the_mean_size": 1.8, "mean_absolute_difference_in_changes_between_members_as_percent_of_their_mean_size": 11.9}, "B2GP-PLYP-D3(BJ) against ωB97M-V": {"on_each_member's_sign": {"agree": 3, "disagree": 0}, "on_each_pair's_order": {"agree": 3, "disagree": 0}, "mean_difference": -0.157, "mean_absolute_difference_as_percent_of_the_mean_size": 1.9, "mean_absolute_difference_in_changes_between_members_as_percent_of_their_mean_size": 2.2}, "CCSD(T) against ωB97M-V": {"on_each_member's_sign": {"agree": 3, "disagree": 0}, "on_each_pair's_order": {"agree": 3, "disagree": 0}, "mean_difference": -0.12, "mean_absolute_difference_as_percent_of_the_mean_size": 1.4, "mean_absolute_difference_in_changes_between_members_as_percent_of_their_mean_size": 3.1}}}, {"quantity": "the adiabatic ionisation energy, in eV", "methods_and_checks": ["Single points in PySCF, in a triple-zeta basis with diffuse functions (quadruple zeta for CCSD(T)), on ωB97X-D3(BJ) structures, with a shared spin–orbit shift and, unless the value is vertical, zero-point energy. A member may never have been made. Each ion has the lowest form that any start reached. Other isomers weren't searched for, and may lie lower. The check that follows covers only the members that are marked as within it. On 23 measured adiabatic ionisation energies of transition metals' compounds (small oxides, carbonyls, Cp compounds and three monofluorides), ωB97M-V is off by a mean of 0.22 eV (2.9%), which passes the limit of 5% that was set beforehand, as do its trends."], "members": [{"member": "TaI", "note": "The methods disagree on the spin of TaI: the triplet is lower in ωB97M-V, by up to 0.12 eV. The relaxed TaI is taken as the quintet in every method.", "ωB97M-V": 6.95, "PBE0-D3(BJ)": 6.97, "r²SCAN-D4": 6.95, "B2GP-PLYP-D3(BJ)": 6.81, "CCSD(T)": 6.86}, {"member": "TaOI", "note": "The singlet of TaOI lies too close to its triplet to be sure of its spin.", "ωB97M-V": 7.74, "PBE0-D3(BJ)": 7.7, "r²SCAN-D4": 7.68, "B2GP-PLYP-D3(BJ)": 7.55, "CCSD(T)": 7.61}, {"member": "TaO2I", "ωB97M-V": 9.81, "PBE0-D3(BJ)": 9.74, "r²SCAN-D4": 9.67, "B2GP-PLYP-D3(BJ)": 9.75, "CCSD(T)": 9.76}], "agreement": {"margin": 0.05, "all methods": {"on_each_member's_sign": {"agree": 3, "disagree": 0}, "on_each_pair's_order": {"agree": 3, "disagree": 0}}, "PBE0-D3(BJ) against ωB97M-V": {"on_each_member's_sign": {"agree": 3, "disagree": 0}, "on_each_pair's_order": {"agree": 3, "disagree": 0}, "mean_difference": -0.03, "mean_absolute_difference_as_percent_of_the_mean_size": 0.5, "mean_absolute_difference_in_changes_between_members_as_percent_of_their_mean_size": 3.1}, "r²SCAN-D4 against ωB97M-V": {"on_each_member's_sign": {"agree": 3, "disagree": 0}, "on_each_pair's_order": {"agree": 3, "disagree": 0}, "mean_difference": -0.0667, "mean_absolute_difference_as_percent_of_the_mean_size": 0.8, "mean_absolute_difference_in_changes_between_members_as_percent_of_their_mean_size": 4.9}, "B2GP-PLYP-D3(BJ) against ωB97M-V": {"on_each_member's_sign": {"agree": 3, "disagree": 0}, "on_each_pair's_order": {"agree": 3, "disagree": 0}, "mean_difference": -0.13, "mean_absolute_difference_as_percent_of_the_mean_size": 1.6, "mean_absolute_difference_in_changes_between_members_as_percent_of_their_mean_size": 4.5}, "CCSD(T) against ωB97M-V": {"on_each_member's_sign": {"agree": 3, "disagree": 0}, "on_each_pair's_order": {"agree": 3, "disagree": 0}, "mean_difference": -0.09, "mean_absolute_difference_as_percent_of_the_mean_size": 1.1, "mean_absolute_difference_in_changes_between_members_as_percent_of_their_mean_size": 2.8}}}, {"quantity": "the adiabatic electron affinity, in eV", "methods_and_checks": ["Single points in PySCF, in a triple-zeta basis with diffuse functions (quadruple zeta for CCSD(T)), on ωB97X-D3(BJ) structures, with a shared spin–orbit shift and, unless the value is vertical, zero-point energy. A member may never have been made. Each ion has the lowest form that any start reached. Other isomers weren't searched for, and may lie lower. The check that follows covers only the members that are marked as within it. On 36 measured adiabatic electron affinities of transition metals' compounds (mostly oxides and carbonyls, with only two halides), ωB97M-V is off by a mean of 0.20 eV (9.8%), which passes the limit of 12% that was set beforehand, as do its trends."], "members": [{"member": "TaI", "note": "The methods disagree on the spin of TaI: the triplet is lower in ωB97M-V, by up to 0.12 eV. The relaxed TaI is taken as the quintet in every method. The spin–orbit shift, which is only rough for a transition metal's ions, is 0.21 eV for this value.", "ωB97M-V": 1.93, "PBE0-D3(BJ)": 1.57, "r²SCAN-D4": 1.5, "B2GP-PLYP-D3(BJ)": 1.8, "CCSD(T)": 1.9}, {"member": "TaOI", "note": "The singlet of TaOI lies too close to its triplet to be sure of its spin.", "ωB97M-V": 2.0, "PBE0-D3(BJ)": 1.78, "r²SCAN-D4": 1.83, "B2GP-PLYP-D3(BJ)": 1.88, "CCSD(T)": 2.05}, {"member": "TaO2I", "ωB97M-V": 2.82, "PBE0-D3(BJ)": 2.77, "r²SCAN-D4": 2.79, "B2GP-PLYP-D3(BJ)": 2.68, "CCSD(T)": 2.79}], "agreement": {"margin": 0.05, "all methods": {"on_each_member's_sign": {"agree": 3, "disagree": 0}, "on_each_pair's_order": {"agree": 3, "disagree": 0}}, "PBE0-D3(BJ) against ωB97M-V": {"on_each_member's_sign": {"agree": 3, "disagree": 0}, "on_each_pair's_order": {"agree": 3, "disagree": 0}, "mean_difference": -0.21, "mean_absolute_difference_as_percent_of_the_mean_size": 9.3, "mean_absolute_difference_in_changes_between_members_as_percent_of_their_mean_size": 34.8}, "r²SCAN-D4 against ωB97M-V": {"on_each_member's_sign": {"agree": 3, "disagree": 0}, "on_each_pair's_order": {"agree": 3, "disagree": 0}, "mean_difference": -0.21, "mean_absolute_difference_as_percent_of_the_mean_size": 9.3, "mean_absolute_difference_in_changes_between_members_as_percent_of_their_mean_size": 44.9}, "B2GP-PLYP-D3(BJ) against ωB97M-V": {"on_each_member's_sign": {"agree": 3, "disagree": 0}, "on_each_pair's_order": {"agree": 3, "disagree": 0}, "mean_difference": -0.13, "mean_absolute_difference_as_percent_of_the_mean_size": 5.8, "mean_absolute_difference_in_changes_between_members_as_percent_of_their_mean_size": 2.2}, "CCSD(T) against ωB97M-V": {"on_each_member's_sign": {"agree": 3, "disagree": 0}, "on_each_pair's_order": {"agree": 3, "disagree": 0}, "mean_difference": -0.00333, "mean_absolute_difference_as_percent_of_the_mean_size": 1.6, "mean_absolute_difference_in_changes_between_members_as_percent_of_their_mean_size": 9.0}}}, {"quantity": "the peak of the total cross section for ionisation by electrons, in Å²", "methods_and_checks": ["The binary-encounter-Bethe (BEB) model, on PySCF's Hartree–Fock orbitals with its threshold moved to DFT's ionisation energy, or on G₀W₀'s levels from ωB97X-D3(BJ). Both have core potentials beyond Ne. On 1 measured peak cross section of a transition metal's compound, BEB on Hartree–Fock's levels is off by 0.30 Å² (2.0%), but that is too few to judge."], "members": [{"member": "TaI", "note": "The methods disagree on the spin of TaI: the triplet is lower in ωB97M-V, by up to 0.12 eV. The relaxed TaI is taken as the quintet in every method.", "BEB on Hartree–Fock's levels": 11.9, "BEB on G₀W₀'s levels": 13.3}, {"member": "TaOI", "note": "The singlet of TaOI lies too close to its triplet to be sure of its spin.", "BEB on Hartree–Fock's levels": 11.1, "BEB on G₀W₀'s levels": 12.4}, {"member": "TaO2I", "BEB on Hartree–Fock's levels": 11.3, "BEB on G₀W₀'s levels": 12.9}], "agreement": {"BEB on G₀W₀'s levels against BEB on Hartree–Fock's levels": {"on_each_member's_sign": {"agree": 3, "disagree": 0}, "on_each_pair's_order": {"agree": 3, "disagree": 0}, "mean_difference": 1.43, "mean_absolute_difference_as_percent_of_the_mean_size": 12.5, "mean_absolute_difference_in_changes_between_members_as_percent_of_their_mean_size": 37.5}}}, {"quantity": "the mean static electronic polarisability, in Å³", "methods_and_checks": ["ωB97M-V without its VV10 term, in PySCF, with all electrons in x2c-TZVPPall and diffuse functions. The polarisability is the electronic part alone, from the dipole in small static fields. The check that follows covers only the members that are marked as within it. On 16 measured polarisabilities (of hydrides, halides, three metallocenes and OsO4), ωB97M-V is off by a mean of 0.31 Å³ (3.6%), which passes the limit of 6% that was set beforehand, as do its trends."], "members": [{"member": "TaI", "note": "The methods disagree on the spin of TaI: the triplet is lower in ωB97M-V, by up to 0.12 eV. The relaxed TaI is taken as the quintet in every method.", "ωB97M-V": 16.0}, {"member": "TaOI", "note": "The singlet of TaOI lies too close to its triplet to be sure of its spin.", "ωB97M-V": 14.0}, {"member": "TaO2I", "ωB97M-V": 11.4}]}]}